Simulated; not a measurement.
{"formula": "Sr2F5", "space_group": "Ibam", "property": "band gap", "method": {"name": "HSE06, without phonons or spin–orbit coupling", "program": "dft", "known_error": "In our tests HSE06 and r²SCAN disagreed on which magnets are half-metals, as on Co₂MnSi and Co₂FeSi, and we have no test of one spin's gap against measurement."}, "notes": ["HSE06 exaggerates a metal's splitting of the spins, and can make a half-metal of one that really has no such gap, or no moments.", "The calculation keeps the crystal's symmetry, so it could miss a gap that needs orbitals or charges to order, or atoms to pair.", "The remaining notes are on the crystal's structure and ground state.", "Without a U, r²SCAN can turn an insulating oxide or halide with moments into a metal.", "r²SCAN can give a metal moments that are too large, or that the real one lacks, and can choose the wrong order."], "caution": "The crystal's structure or ground state is in some doubt; see the notes after the results.", "structure": {"cell": {"a": 6.52, "b": 12.836, "c": 4.68}, "sites": [["Sr", "8j", 0.2294, 0.3831, 0], ["F", "4a", 0, 0, 0.25], ["F", "8g", 0, 0.2337, 0.25], ["F", "8j", 0.1442, 0.5771, 0]], "relaxed_in": "r²SCAN", "starting_structure": "a calculated one from the Alexandria database"}, "values": {"band_gap_eV": 0.0, "gap_of_one_spin_eV": 9.9, "sizes_of_the_largest_moments_within_atomic_spheres_μB": {"F": 0.38}}, "ground_state": {"method": "r²SCAN", "program": "dft", "energy_above_hull_meV_per_atom": 32, "band_gap_eV": 0.0, "magnetic_order": "ferromagnetic", "kind_of_order_is_decided_in_this_method": false}, "notes_on_the_results": {"notes": ["It is a half-metal in HSE06: the majority spin has a gap of 9.90 eV, with the Fermi level about 1.4 eV above the gap's lower edge.", "In r²SCAN it is a half-metal too.", "The remaining notes are on the crystal's structure and ground state.", "The magnetic order is undecided, since the lowest states are too close to rank with confidence."]}, "run_times": {"this_property": ["HSE06 single point with band energies (14 atoms, 96 k-points, bands at 7 k-points, spin-polarised): 6.6 min on 16 vCPUs (AMD EPYC)."]}}